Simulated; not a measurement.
{"formula": "TmOsB4", "space_group": "Pbam", "property": "surface energy and work function", "of": {"face": "(1 0 0)", "termination": "B (out of TmOsB), with B at 0.43 Å, TmOs (out of TmOsB) at 1.35 Å and B at 1.49 Å beneath it as cut"}, "method": {"name": "r²SCAN on a slab", "program": "our DFT code", "known_error": "In our r²SCAN tests, work functions were 0.2 eV too low on average and up to 0.7 (37 faces of 16 crystals), and five elements' mean surface energies within 21% of measurement; compounds' are untested."}, "notes": ["The surface stress is rough: in our test on one face of a metal, it went from 0.8 to 1.9 N/m with the mesh and the thickness.", "The cut isn't flat, but goes round some atoms.", "The slab is bare and stoichiometric. A learned potential (PET-OMat) chose its cut and starting positions, from which r²SCAN relaxed it. A reconstruction may have been missed, and no other thickness was tried.", "The values leave out spin–orbit coupling.", "The remaining notes are on the crystal's structure and ground state.", "Tm is calculated as trivalent, with its 4f electrons held in the core, so their moment and levels are left out. Its PAW file is pslibrary's, regenerated with an added f projector that was set by agreement with VASP.", "The ground state's values with spin–orbit coupling are our DFT code's without it, plus the changes that VASP finds in r²SCAN, since our DFT code can't add it with our PAW files that hold 4f electrons in the core."], "structure": {"cell": {"a": 5.911, "b": 11.434, "c": 3.539}, "sites": [["Tm", "4g", 0.1286, 0.1501, 0], ["Os", "4g", 0.142, 0.4061, 0], ["B", "4h", 0.0242, 0.692, 0.5], ["B", "4h", 0.1129, 0.5472, 0.5], ["B", "4h", 0.1357, 0.9703, 0.5], ["B", "4h", 0.2091, 0.814, 0.5]], "relaxed_in": "r²SCAN", "starting_structure": "a calculated one from the Materials Project", "slab": {"atoms": 48, "thickness_A": 11.8, "surface_cell": {"a": 3.54, "b": 11.43, "gamma": 90.0}}}, "values": {"surface_energy_J_per_m2": 3.09, "work_function_eV": 4.38, "tensile_surface_stress_averaged_over_directions_N_per_m": 1.6, "outer_atoms_move_out_from_slab_middle_A": {"B": -0.34}}, "ground_state": {"method": "r²SCAN", "program": "our DFT code", "energy_above_hull_meV_per_atom": 0, "magnetic_order_without_4f_moments": "none"}, "notes_on_the_results": {"notes": ["The cut breaks 49.4 Tm–B (2.62 to 2.75 Å), 14.8 Tm–Os (2.95 to 3.10 Å) and 9.9 B–B (1.74 to 1.77 Å) bonds per nm², for the two new faces together.", "Another cut of this face gives 3.25 J/m²."]}, "run_times": {"this_property": ["The learned potential PET-OMat, first guess at the structure, which DFT may not use (24 atoms): 9 s on 4 vCPUs (AMD EPYC).", "The learned potential PET-OMat, screening and relaxations of candidate slabs, 4 runs: from 62 s (at most 112 atoms, 1 face) to 4.4 min (at most 112 atoms, 12 faces) on 16 vCPUs (AMD EPYC), summing to 10 min.", "Our DFT code, r²SCAN relaxation in a fixed cell, 4 runs (cell with vacuum): from 39 s (24 atoms, 77 k-points, 6 steps) to 3.8 min (120 atoms, 14 k-points, 7 steps) on 16 vCPUs (Intel Xeon), summing to 8.5 min.", "Our DFT code, r²SCAN single point, 7 runs: from 19 s (24 atoms, 960 k-points) to 83 s (120 atoms, 30 k-points, cell with vacuum) on 16 vCPUs, summing to 6.3 min.", "Together these used 6.7 vCPU-hours.", "These runs were for 4 cuts of its faces together."]}}